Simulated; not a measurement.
{"formula": "Pd4Pt4Cu", "space_group": "I4/mmm", "property": "relaxed structure and formation energy", "method": {"name": "r²SCAN", "program": "dft", "known_error": "On alloys and other crystals with few anions or none in our tests, it missed measured formation enthalpies by 0.05 eV per atom and volumes by 1.5% on average. Its competing phases and elements may have used any of our builds. Put on one zero, their energies agreed within 0.13 meV per atom in nine of ten, but about one magnetic run in fifty ended in another state."}, "notes": ["A learned potential took the relaxation's first steps, and DFT finished it. No distortion of lower symmetry was looked for, except any that an order of spins or orbitals brings, so the crystal may be unstable against one.", "The values with spin–orbit coupling rest on a further run, with no atom moved. All the others leave it out.", "The hull is built from a list of measured and predicted phases of these elements, in the same method. Most of those were relaxed by a learned potential and then loosely by DFT, which in a few left the potential's cell as it was.", "In our tests the cohesive energies of 22 transition metals missed by 0.4 eV per atom on average, and a compound carries its elements' errors in proportion.", "The states at the Fermi level are averaged over about 0.1 eV.", "The formation energy is relative to fcc Pd (ferromagnetic in r²SCAN, unlike the real metal; the moments lower that metal by about 10 meV per Pd atom), fcc Pt and fcc Cu.", "Our list of phases has no other structure of this formula, so none was compared."], "values": {"formation_energy_eV_per_atom": -0.051, "energy_above_hull_meV_per_atom": 26, "cohesive_energy_eV_per_atom": 4.83, "band_gap_eV": 0.0, "states_at_fermi_level_per_eV_per_atom": 1.44, "unenhanced_sommerfeld_coefficient_mJ_per_K2_per_mol_of_atoms": 3.39, "density_g_per_cm3": 15.89, "volume_Å3_per_atom": 14.74, "magnetic_order": "none", "formation_energy_with_spin_orbit_eV_per_atom": -0.053, "band_gap_with_spin_orbit_eV": 0.0, "states_at_fermi_level_with_spin_orbit_per_eV_per_atom": 1.34, "dimensions_of_bonding": 3, "is_polar": false, "nearest_neighbours_Å": {"Pt–Pt": 2.69, "Pd–Cu": 2.71}, "neighbours": {"Pd": "1 Cu at 2.71 Å, 6 Pt (4 at 2.74 and 2 at 2.77 Å) and 5 Pd (4 at 2.79 and 1 at 2.82 Å) [cuboctahedron]", "Pt": "4 Pt (2 at 2.69 and 2 at 2.82 Å), 2 Cu at 2.73 Å and 6 Pd (4 at 2.74 and 2 at 2.77 Å) [cuboctahedron]", "Cu": "4 Pd at 2.71 Å and 8 Pt at 2.73 Å [cuboctahedron]"}, "shortest_distances_of_other_pairs_Å": {"Cu–Cu": 3.92}, "lowest_mixture_of_other_formulas": [{"formula": "Pd2Pt5Cu", "space_group": "I4/mmm", "share_of_atoms": 0.481, "formation_energy_eV_per_atom": -0.095, "structure_is_from": "Alexandria"}, {"formula": "Pd5Pt2Cu", "space_group": "Immm", "share_of_atoms": 0.407, "formation_energy_eV_per_atom": -0.067, "structure_is_by_analogy": true}, {"formula": "Pd5Pt3", "space_group": "R-3m", "share_of_atoms": 0.111, "formation_energy_eV_per_atom": -0.035, "structure_is_from": "Alexandria"}], "energy_above_that_mixture_meV_per_atom": 26}, "structure": {"cell": {"a": 8.229, "c": 3.919}, "sites": [["Pd", "8i", 0.3288, 0, 0], ["Pt", "8h", 0.3369, 0.3369, 0], ["Cu", "2a", 0, 0, 0]], "relaxed_in": "r²SCAN", "before_relaxation": {"source": "a calculated one from the Alexandria database", "space_group": "I4/mmm", "cell": {"a": 8.298, "c": 3.976}, "sites": [["Pd", "8i", 0.3287, 0, 0], ["Pt", "8h", 0.3366, 0.3366, 0], ["Cu", "2a", 0, 0, 0]]}}, "notes_on_the_results": {"notes": ["No lower state came from starting with parallel or opposed spins."]}, "run_times": {"relaxation_and_ground_state": ["The learned potential PET-MAD, first guess at the structure, which DFT may not use (9 atoms): 12 s on 4 vCPUs (AMD EPYC).", "r²SCAN single point, 10 runs (9 atoms): from 8 s (320 k-points, light settings) to 39 s (320 k-points, spin-polarised, light settings) on 4 vCPUs (AMD EPYC), summing to 2.9 min.", "r²SCAN single point, 8 runs (spin-polarised, light settings): from 10 s (9 atoms, 320 k-points) to 30 s (18 atoms, 180 k-points) on 16 vCPUs (AMD EPYC), summing to 2.1 min.", "r²SCAN relaxation (9 atoms, 320 k-points, 4 steps): 21 s on 4 vCPUs (AMD EPYC).", "r²SCAN single point with band energies (9 atoms, 320 k-points, bands at 159 k-points): 23 s on 4 vCPUs (AMD EPYC).", "r²SCAN single point with density of states (9 atoms, 192 k-points, 1,536-point k-mesh for the density of states): 25 s on 4 vCPUs (AMD EPYC).", "r²SCAN+SOC single point with density of states (9 atoms, 192 k-points, 1,536-point k-mesh for the density of states): 24 s on 16 vCPUs (AMD EPYC).", "Together these used 57 vCPU-minutes."]}}